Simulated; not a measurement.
{"formula": "Gd5Ru2O12", "space_group": "C2/m", "property": "band gap", "method": {"name": "HSE06, without phonons or spin–orbit coupling", "program": "dft", "known_error": "In our one test on a magnet of a 4d or 5d metal HSE06's gap was about 2 eV wider than the measured one, and in 44 magnetic insulators of 3d metals it missed by 0.7 eV on average."}, "notes": ["Whether the gap is direct is judged in the zone of the magnetic cell, which is twice as large as the crystal's primitive cell and folds its bands.", "HSE06 with spin–orbit coupling isn't set up here for magnets.", "The remaining notes are on the crystal's structure and ground state.", "r²SCAN can choose the wrong magnetic order, or give one to a crystal that really has none."], "caution": "The crystal's structure or ground state is in some doubt; see the notes after the results.", "values": {"band_gap_eV": 2.11, "gap_type": "direct", "least_direct_gap_eV": 2.11, "band_gap_with_spin_orbit_eV": null}, "structure": {"cell": {"a": 12.471, "b": 5.847, "c": 7.428, "beta": 107.47}, "sites": [["Gd", "2a", 0, 0, 0], ["Gd", "4i", 0.304, 0, 0.1412], ["Gd", "4i", 0.3097, 0, 0.6697], ["Ru", "4h", 0, 0.2356, 0.5], ["O", "4i", 0.0003, 0, 0.6901], ["O", "4i", 0.4996, 0, 0.3228], ["O", "8j", 0.1538, 0.2507, 0.0756], ["O", "8j", 0.162, 0.2564, 0.5811]], "relaxed_in": "r²SCAN", "starting_structure": "a calculated one from the Open Quantum Materials Database"}, "ground_state": {"method": "r²SCAN", "program": "dft", "energy_above_hull_meV_per_atom": 0, "band_gap_eV": 1.2, "magnetic_order": "antiferromagnetic"}, "notes_on_the_results": {"notes": ["The remaining notes are on the crystal's structure and ground state.", "The ground state leaves out spin–orbit coupling, which is strong on Ru, and can change or remove the moments, and with them the order and any gap."]}, "run_times": {"this_property": ["HSE06 single point with band energies (38 atoms, 18 k-points, bands at 4 k-points, spin-polarised): 14 min on 32 vCPUs (Intel Xeon)."]}}